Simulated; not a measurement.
{"formula": "Hf2FeRu", "space_group": "P4/mmm", "property": "magnetocrystalline anisotropy and orbital moments", "method": {"name": "r²SCAN with spin–orbit coupling, in the projected form, by second variation, summed by tetrahedra", "program": "dft", "known_error": "On 20 ferromagnetic metals in our tests, given their measured structures and orders, it had the measured easy direction for 16 and the anisotropy constant within a factor of two for 10, but another order can reverse its sign. r²SCAN has no unique form for spins that can tilt. On 60 random magnets with small cells, in the DFT code but with smearing, older PAW data and coarser k-meshes, the spin–orbit part in its multicollinear form, which we trust less, differed from the projected form's by a median of 21%, and had the other sign for 6. In the projected form, second variation came within 10% of self-consistent runs for 56 of the 58 of those that had both."}, "notes": ["With so heavy an element, second variation can be a third off a self-consistent result.", "The anisotropy is for 0 K, and includes the dipolar energy. We haven't tested the orbital moments against measurements.", "The remaining notes are on the crystal's structure and ground state.", "r²SCAN puts the magnetic metals Cr, Fe and Co too low in energy beside many of their compounds, so one that has been made can seem unstable, most of all where that element is among its competing phases.", "r²SCAN can give a metal moments that are too large, or that the real one lacks, and can choose the wrong order."], "values": {"anisotropy_constant_MJ_per_m3": -0.12, "anisotropy_energy_meV_per_magnetic_atom": -0.048, "easy_plane_at_right_angles_to": "c", "direction_is_clear_of_the_k_point_error": true, "orbital_moments_μB": {"spins along c": {"Fe": 0.01}, "spins along a": {"Fe": 0.01}}}, "structure": {"cell": {"a": 4.508, "c": 3.196}, "sites": [["Hf", "2e", 0, 0.5, 0.5], ["Fe", "1a", 0, 0, 0], ["Ru", "1c", 0.5, 0.5, 0]], "relaxed_in": "r²SCAN", "starting_structure": "a calculated one from the Alexandria database"}, "ground_state": {"method": "r²SCAN", "program": "dft", "energy_above_hull_meV_per_atom": 45, "magnetic_order": "antiferromagnetic"}, "notes_on_the_results": {"notes": ["In the calculated order, spins are parallel out to 3.20 Å, and opposed in all of the Fe–Fe pairs at 4.51 Å and in all at 5.53 Å. The real crystal's pattern can be another.", "Spin–orbit coupling is added to the collinear state by second variation. In r²SCAN the spin moments within atomic spheres are Fe ±1.24 μB.", "The spins lie in the plane at right angles to c. Along c they cost 0.048 meV per magnetic atom more, so K = −0.120 MJ/m³, to within about 0.046 from the k-points and how they are summed.", "In meV per magnetic atom, the energy along a less that along c is made of −0.0392 from spin–orbit coupling in second variation with smearing, −0.0145 from removing the smearing and +0.0052 from the dipolar fields between the atoms (without a sample's shape). Half the change in each element's spin–orbit energy is Hf +0.0056, Fe +0.0404, Ru −0.0878. That splits what two elements cause together equally between them, and would add up to the first part if second order were exact.", "Orbital moments are means over a site's atoms, projected on orthogonalised (Löwdin) atomic orbitals, in second variation, and positive where parallel to the atom's spin.", "The dipolar part is summed over the spin density of the run without spin–orbit coupling. It leaves out each atom's field on itself, taking an atom to be all the points that lie nearest to it.", "In its projected form, r²SCAN sees the spin density only along the direction that is being tested, so a tilt of the spins away from that direction has no exchange field.", "The finest k-mesh has 2,048 points. The directions' energies are summed on it by tetrahedra, which have no smearing but converge more slowly with the k-mesh. The density, the spin and orbital moments and the elements' shares have a Gaussian smearing of 0.1 eV. The PAW data and the cutoff, of 561 eV, are the defaults of the DFT code."]}, "run_times": {"this_property": ["r²SCAN single point (8 atoms, 256 k-points, spin-polarised): 55 s on 4 vCPUs (Intel Xeon).", "NumPy and SciPy, dipolar sum over the spin density: 6 s on 4 vCPUs (Intel Xeon).", "r²SCAN single point with force-theorem magnetic anisotropy, continued from the converged state (8 atoms, 256 k-points, 2,048-point k-mesh for the non-self-consistent bands, spin-polarised): 6.6 min on 4 vCPUs (Intel Xeon).", "Together these used 30 vCPU-minutes."]}}